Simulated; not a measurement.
{"formula": "(HCl)(HI)", "space_group": "Cm", "property": "band gap", "method": {"name": "HSE06, without phonons or spin–orbit coupling, but for the values that name the coupling", "program": "dft", "known_error": "In our tests on crystals of molecules or rare-gas atoms, HSE06's gap was 2 to 4.6 eV narrower than our G₀W₀'s and 3.8 narrower than one measured band gap, though 0.3 above one edge of absorption."}, "notes": ["The change that spin–orbit coupling makes to the gap is from HSE06 made self-consistent with it.", "Coordinates of k are in the reciprocal axes of the conventional cell."], "structure": {"cell": {"a": 5.521, "b": 6.43, "c": 5.378, "beta": 89.85}, "sites": [["H", "2a", 0, 0, 0], ["H", "2a", 0.1379, 0, 0.4746], ["I", "2a", 0.3502, 0, 0.6849], ["Cl", "2a", 0.8255, 0, 0.165]], "relaxed_in": "r²SCAN+rVV10", "starting_structure": "a calculated one from the Alexandria database"}, "values": {"band_gap_eV": 4.93, "gap_type": "indirect", "valence_top_at": "Γ", "conduction_bottom_at": "zone-boundary point k = (0, 1, 0)", "least_direct_gap_eV": 5.28, "least_direct_gap_at": "Γ", "band_gap_with_spin_orbit_eV": 4.77, "least_direct_gap_with_spin_orbit_eV": 5.12}, "ground_state": {"method": "r²SCAN+rVV10", "program": "dft", "energy_above_hull_meV_per_atom": 19, "band_gap_eV": 4.16, "band_gap_with_spin_orbit_eV": 4.01, "magnetic_order": "none"}, "run_times": {"this_property": ["HSE06 single point with band energies, 2 runs (4 atoms): 5 s (45 k-points, bands at 2 k-points) and 9 s (63 k-points, bands at 5 k-points) on 16 vCPUs (Intel Xeon).", "HSE06+SOC single point with band energies (4 atoms, 45 k-points, bands at 2 k-points): 25 s on 16 vCPUs (Intel Xeon).", "Together these used 10 vCPU-minutes."]}}